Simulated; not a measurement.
{"formula": "Sc3N2", "space_group": "P-3m1", "property": "surface energy and work function", "of": {"face": "(1 0 -1 0)", "termination": "Sc (out of ScN), with N (out of ScN) at 0.93 Å and Sc at 1.85 Å beneath it as cut"}, "method": {"name": "r²SCAN on a slab", "program": "dft"}, "notes": ["The cut isn't flat, but goes round some atoms.", "The cut breaks 55.0 Sc–Sc (3.10 to 3.49 Å) and 15.7 Sc–N (2.18 to 2.29 Å) bonds per nm², for the two new faces together.", "The slab is bare and stoichiometric. A learned potential (PET-OMat) chose its cut and starting positions, from which r²SCAN relaxed it."], "caution": "Some of these results are doubtful; see the notes after them.", "values": {"surface_energy_J_per_m2": null, "work_function_eV": null}, "structure": {"cell": {"a": 3.211, "c": 7.921}, "sites": [["Sc", "1a", 0, 0, 0], ["Sc", "2d", "1/3", "2/3", 0.3133], ["N", "2d", "1/3", "2/3", 0.8304]], "relaxed_in": "r²SCAN", "starting_structure": "a calculated one from the Alexandria database", "slab": {"atoms": 30, "thickness_A": 16.7, "surface_cell": {"a": 3.21, "b": 7.92, "gamma": 90.0}}}, "ground_state": {"method": "r²SCAN", "program": "dft", "energy_above_hull_meV_per_atom": 13, "magnetic_order": "none"}, "notes_on_the_results": {"notes": ["More than 3.5 Å below the face, neighbouring atoms move 0.5 Å against each other as the slab relaxes, so it may no longer be a piece of this crystal. So its figures are unreliable, and none is given as a value."], "on_the_method": {"known_error": "None applies, since it gives no value."}}, "run_times": {"this_property": ["The learned potential PET-OMat, first guess at the structure, which DFT may not use (5 atoms): 7 s on 4 vCPUs (Intel Xeon).", "The learned potential PET-OMat, screening and relaxations of candidate slabs, 3 runs (at most 112 atoms): from 22 s (1 face) to 1.8 min (14 faces) on 16 vCPUs, summing to 3.1 min.", "r²SCAN relaxation in a fixed cell, 4 runs (cell with vacuum): from 8 s (10 atoms, 144 k-points, 5 steps) to 69 s (30 atoms, 60 k-points, 8 steps) on 16 vCPUs (AMD EPYC), summing to 3.3 min.", "r²SCAN single point, 4 runs: from 12 s (10 atoms, 289 k-points, cell with vacuum) to 50 s (5 atoms, 2,975 k-points) on 4 vCPUs, summing to 2.1 min.", "r²SCAN single point, 4 runs: from 28 s (10 atoms, 1,512 k-points) to 61 s (30 atoms, 119 k-points, cell with vacuum) on 16 vCPUs (AMD EPYC), summing to 3.2 min.", "Together these used 2.7 vCPU-hours.", "These runs were for 4 cuts of its faces together."]}}